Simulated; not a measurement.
{"formula": "Sc3PdO", "space_group": "I4/mcm", "property": "optical response and colour of a metal", "method": {"name": "r²SCAN", "program": "dft", "known_error": "In our tests on 21 metals, its reflectance near 633 nm missed the measured one by 4 percentage points in the median, but by 19 to 28 in copper, TiN and AuAl₂, and in an earlier test by 38 in VN."}, "notes": ["The spectrum is that of independent particles, without local fields or spin–orbit coupling. The free electrons' damping isn't calculated, but taken as 0.1 eV. The transitions between bands are smeared by 0.1 eV, and their lifetimes, which would smooth peaks and dips, are left out.", "A reflectance is a flat surface's at normal incidence, and the colour is that of its mirror reflection in daylight. They and ε are means over polarisations. The film is free-standing and has that mean ε, and the sunlight is AM1.5G. The sphere is far smaller than the wavelength, and a value for a range is a mean over photon energy. The dip is the lowest clear local minimum from 390 to 750 nm, and its place is only rough.", "The lowest plasmon is taken as the first energy at which ε₁ rises through zero with an ε₂ under 2, or under 5 if that zero is sharp. The strongest peak of energy loss can lie far higher. Over 8 eV ε₁ often grazes zero, so the plasmon can be many eV wide, and another zero could have counted. Its energy hasn't been tested against measurement."], "structure": {"cell": {"a": 6.091, "c": 8.827}, "sites": [["Sc", "4a", 0, 0, 0.25], ["Sc", "8h", 0.1902, 0.6902, 0], ["Pd", "4b", 0, 0.5, 0.25], ["O", "4c", 0, 0, 0]], "relaxed_in": "r²SCAN", "starting_structure": "a calculated one, made by putting other elements into a structure from the Materials Project or the Crystallography Open Database and relaxing it with the learned potential PET-OMat"}, "values": {"unscreened_plasma_energy_of_free_electrons_eV": 2.98, "polarisation_of_plasmon_and_onset": "none, as they are those of the mean ε", "lowest_plasmon_eV": 12.94, "interband_onset_eV": null, "reflectance_percent": {"450 nm": 42, "550 nm": 40, "633 nm": 43, "650 nm": 44}, "permittivity_at_633_nm": {"ε1": 2.6, "ε2": 13}, "dip_in_reflectance": {"wavelength_nm": 400, "reflectance_percent": 37}, "interband_ε2": {"0.5 eV": 38, "0.75 eV": 17, "1 eV": 19, "1.25 eV": 17, "1.5 eV": 13, "2 eV": 12, "3 eV": 9.7, "5 eV": 8.0}, "colour_CIELAB": {"L*": 69, "a*": 4, "b*": 0, "C*": 4}, "sunlight_absorbed_by_an_opaque_piece_percent": 54, "daylight_through_a_10_nm_film_percent": 38, "width_of_hyperbolic_range_eV": 0.0, "absorption_of_a_small_sphere_in_water_um2_per_um3": {"400 to 700 nm": 18, "700 to 1350 nm": 7.7}, "mean_interband_ε2_from_800_to_2500_nm": 18}, "ground_state": {"method": "r²SCAN", "program": "dft", "energy_above_hull_meV_per_atom": 0, "magnetic_order": "none"}, "notes_on_the_results": {"notes": ["The mean ε₁ first rises through zero at 0.83 eV, but with an ε₂ of 19 that is too damped to count as a plasmon. The lowest zero that is sharp, or has little loss, is the plasmon at 12.94 eV.", "The mean ε₂ of the transitions between bands is already over 1 at 0.3 eV, the lowest energy that is looked at, so no onset is given. A clear window, in which it stays under 1 just above the plasmon, is looked for only where the plasmon lies under 5 eV.", "At 633 nm, by axis, ε is 4.3 + 13i across c and −0.83 + 11i along c. Depending on the polarisation, it reflects 42% across c and 46% along c, a contrast of 4 points.", "The absorption of a small sphere of it in water has no strong, clear peak between 0.5 and 5 eV, but rises to 56 μm² per μm³ by 5 eV. The sphere's plasmon needs ε₁ near −3.5 and a small ε₂.", "From 0.77 eV to 2.21 eV, ε₁ is negative for one polarisation and positive for another, and that is the widest of several such stretches. But to count as hyperbolic it has to be larger in size than ε₂ in both, and no such range is 0.05 eV wide. Within that stretch it comes nearest at 1.32 eV, where ε is 4.6 + 15i across c and −4.2 + 18i along c."]}, "run_times": {"this_property": ["r²SCAN single point with independent-particle optics (10 atoms, 7×7×7 k-mesh, 148 bands, k·p interpolation between the k-points): 80 s on 4 vCPUs (Intel Xeon)."]}}